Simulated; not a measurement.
{"formula": "RbC6HO4Cl2·2H2O", "space_group": "P2_1/c", "property": "orbital make-up of the electronic states", "method": {"name": "r²SCAN+rVV10, with Löwdin's projections of the states", "program": "our DFT code", "known_error": "In our tests on 61 crystals, our DFT code and VASP agreed within 0.05 eV on a centre and 1 point on a share nine times in ten, but another choice of orbitals often changes a share by 10 to 60% of itself, and typically moves a centre by 0.1 eV, or by 0.3 for an early metal's d and 0.7 for a metal's p."}, "notes": ["Our DFT code projects the states on free atoms' orbitals, made orthogonal by Löwdin's method, and our own script averages over energy, so counts and shares are approximate.", "A shell's centre is the mean energy of the middle 80% of its filled states, over all its element's atoms, and its marks are the means around their 10% and 90% points. Its count includes its share of the bonds, so a formally empty shell has one too.", "What a shell has below the lowest energy that is counted, as in the 2s bands of N, O and F, is left out, so its count can be short.", "Energies are from the valence-band top, and states are counted down to −12 eV, or −17 for Rb 4p. A shell may have gaps between its marks, so its centre is a mean and needn't be a level. Weight in a distant band can pull a mark far out, and the centre too.", "The shares of the highest filled and the lowest empty state are means over any states that are degenerate with them. Those within 0.3 eV can differ, since a flatter band nearby can outweigh that state.", "The rest of the states lies in shells that aren't named, such as most elements' outer s, or in no orbital, as between the atoms. Most metals' empty p shells aren't projected on, so their neighbours' counts and shares take in part of that weight.", "These states are calculated without spin–orbit coupling, which would split Rb 4p.", "The remaining notes are on the crystal's structure and ground state.", "The gap in r²SCAN+rVV10 is typically 20 to 30% too narrow, by our tests."], "caution": "The crystal's structure or ground state is in some doubt; see the notes after the results.", "values": {"filled_shells": {"Rb 4p": {"electrons_per_atom": 6.0, "centre_eV": -9.41, "lower_mark_eV": -9.5, "upper_mark_eV": -8.9}, "H 1s": {"electrons_per_atom": 0.4, "centre_eV": -8.07, "lower_mark_eV": -9.7, "upper_mark_eV": -4.9}, "C 2p": {"electrons_per_atom": 2.2, "centre_eV": -5.95, "lower_mark_eV": -9.9, "upper_mark_eV": -0.9}, "O 2p": {"electrons_per_atom": 4.7, "centre_eV": -4.41, "lower_mark_eV": -8.6, "upper_mark_eV": -1.4}, "Cl 3p": {"electrons_per_atom": 5.0, "centre_eV": -3.66, "lower_mark_eV": -6.9, "upper_mark_eV": -1.6}}, "shares_within_0.3_eV_of_the_valence_band_top_percent": {"C 2p": 51, "O 2p": 24, "Cl 3p": 23, "the rest": 2}, "shares_within_0.3_eV_of_the_conduction_band_bottom_percent": {"C 2p": 54, "O 2p": 43, "Cl 3p": 1, "the rest": 2}, "shares_of_the_highest_filled_state_percent": {"C 2p": 52, "Cl 3p": 25, "O 2p": 22, "the rest": 1}, "shares_of_the_lowest_empty_state_percent": {"C 2p": 54, "O 2p": 43, "Cl 3p": 1, "the rest": 2}}, "structure": {"cell": {"a": 9.117, "b": 6.693, "c": 17.188, "beta": 116.3}, "sites": [["Rb", "4e", 0.174, 0.04, 0.1434], ["H", "4e", 0.0608, 0.1271, 0.4418], ["H", "4e", 0.091, 0.6439, 0.0407], ["H", "4e", 0.2275, 0.5119, 0.1757], ["H", "4e", 0.3704, 0.0553, 0.7693], ["H", "4e", 0.5474, 0.5905, 0.8243], ["C", "4e", 0.2906, 0.6851, 0.4738], ["C", "4e", 0.2933, 0.7434, 0.8962], ["C", "4e", 0.4053, 0.2416, 0.9492], ["C", "4e", 0.4045, 0.1848, 0.5257], ["C", "4e", 0.4344, 0.6824, 0.8935], ["C", "4e", 0.4547, 0.6701, 0.5561], ["O", "4e", 0.0586, 0.6281, 0.0868], ["O", "4e", 0.1649, 0.6336, 0.4787], ["O", "4e", 0.2817, 0.1218, 0.5321], ["O", "4e", 0.3233, 0.0729, 0.7065], ["O", "4e", 0.4336, 0.6182, 0.8219], ["O", "4e", 0.4528, 0.595, 0.6219], ["Cl", "4e", 0.1115, 0.7374, 0.8026], ["Cl", "4e", 0.2217, 0.2381, 0.8568]], "relaxed_in": "r²SCAN+rVV10", "starting_structure": "a measured one from the Crystallography Open Database"}, "ground_state": {"method": "r²SCAN+rVV10", "program": "our DFT code", "energy_above_hull_meV_per_atom": 229, "magnetic_order": "none"}, "notes_on_the_results": {"notes": ["The highest energy at which Rb 4p holds most of the states is −9.28 eV, and the next band begins 0.20 eV above that.", "The remaining notes are on the crystal's structure and ground state.", "Its volume ends 6% smaller than in the measured structure from which it began."]}, "run_times": {"this_property": ["Our DFT code, r²SCAN+rVV10 single point with density of states (80 atoms, 36 k-points, 216-point k-mesh for the density of states): 3.8 min on 16 vCPUs (AMD EPYC)."]}}